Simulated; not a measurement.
{"formula": "Cd6FeO8", "space_group": "I4/mmm", "property": "magnetic ground state among collinear orders", "method": {"name": "r²SCAN+U (U = 2.5 eV on Fe)", "program": "dft", "known_error": "On oxides and halides with a U in our tests, it told rightly whether a magnet has a net moment or is an antiferromagnet in 158 of 184, missed measured ordered moments by 0.3 μB on average, and gave an order to 10 of 11 that really have none. Its competing phases and elements may have used any of our builds. Put on one zero, their energies agreed within 0.13 meV per atom in nine of ten, but about one magnetic run in fifty ended in another state."}, "notes": ["The moments are spins alone, and a site's is that within a sphere whose radius is about 0.4 of its atom's shortest bond.", "A label such as O2 counts that element's sites, in the structure's order.", "In our tests on oxides, the gap in r²SCAN with a U missed measured ones by 0.5 eV on average, and was about as often too wide as too narrow.", "With a U, an order of the d orbitals can distort a crystal far more than it really does."], "caution": "Some of these results are doubtful; see the notes after them.", "values": {"magnetic_order": "ferromagnetic", "kind_of_order_is_decided_in_this_method": true, "net_moment_μB_per_formula_unit": 4.0, "magnetisation_T": 0.23, "site_moments_μB": {"Fe": 3.42, "O2": 0.11}, "list_of_orders_from_another_structure_or_filling": [{"order": "parallel spins", "energy_meV_per_magnetic_atom": 0}, {"order": "spins opposed in all of the Fe–Fe pairs at 6.51 Å and half at 6.59 Å", "energy_meV_per_magnetic_atom": 2.1}, {"order": "spins opposed in none of the Fe–Fe pairs at 6.51 Å and all at 6.59 Å", "energy_meV_per_magnetic_atom": 5.5}]}, "structure": {"cell": {"a": 6.512, "c": 9.435}, "sites": [["Cd", "4c", 0, 0.5, 0], ["Cd", "8f", 0.25, 0.25, 0.25], ["Fe", "2a", 0, 0, 0], ["O", "4d", 0, 0.5, 0.25], ["O", "4e", 0, 0, 0.2268], ["O", "8h", 0.2071, 0.2071, 0]], "relaxed_in": "r²SCAN+U (U = 2.5 eV on Fe)", "starting_structure": "a calculated one, made by putting other elements into a structure from the Materials Project or the Crystallography Open Database and relaxing it with the learned potential PET-OMat"}, "ground_state": {"method": "r²SCAN+U", "program": "dft", "energy_above_hull_meV_per_atom": 47}, "notes_on_the_results": {"notes": ["By their coarse meshes of k-points, the list's energies can be several meV off.", "The runs in the list of orders had another structure, spin state or filling of the orbitals than the ground state, so their energies don't measure the coupling of its spins.", "The crystal's relaxation began in space group Fm-3m with 15 atoms in the primitive cell, and didn't keep that symmetry.", "This is the lowest state found from 12 collinear starts. The list's distances and energies, per Fe, are from rougher runs with fewer k-points, on one structure close to the final one. With the two compared states relaxed and with the full k-points, the best other state lies 2.1 meV per Fe higher.", "The starting structure's symmetry leaves electrons in a partly filled degenerate level, so strains that split it were tried too, and led to this state.", "Parallel spins gain 95 meV per Fe on leaving the crystal's symmetry, under which the electrons share a degenerate level's orbitals equally. That comes from filling some of those orbitals rather than others, together with the distortion, and mostly from the filling if the atoms hardly move.", "The electrons with a U may settle in several states, and this is the lowest that a search found in this cell. The orbitals with a U have less symmetry than the starting structure, and the atoms were free to follow."]}}